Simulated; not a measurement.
{"formula": "BaPtCuIn5", "space_group": "Imm2", "property": "orbital make-up of the electronic states", "method": {"name": "r²SCAN, with Löwdin's projections of the states", "program": "our DFT code", "known_error": "In our tests on 61 crystals, our DFT code and VASP agreed within 0.05 eV on a centre and 1 point on a share nine times in ten, but another choice of orbitals often changes a share by 10 to 60% of itself, and typically moves a centre by 0.1 eV, or by 0.3 for an early metal's d and 0.7 for a metal's p."}, "notes": ["Our DFT code projects the states on free atoms' orbitals, made orthogonal by Löwdin's method, and our own script averages over energy, so counts and shares are approximate.", "A shell's centre is the mean energy of the middle 80% of its filled states, over all its element's atoms, and its marks are the means around their 10% and 90% points. Its count includes its share of the bonds, so a formally empty shell has one too.", "Energies are from the Fermi level, and states are counted down to −12 eV, or −17 for Ba 5p, In 5s and In 5p. A shell may have gaps between its marks, so its centre is a mean and needn't be a level. Weight in a distant band can pull a mark far out, and the centre too.", "Densities of states are of both spins, and are converged to about 5%, except beside narrow peaks and in dips. Those at the Fermi level are averaged over about 0.1 eV, so beside a steep edge they take in its tail.", "The rest of the states lies in shells that aren't named, such as most elements' outer s, or in no orbital, as between the atoms. Most metals' empty p shells aren't projected on, so their neighbours' counts and shares take in part of that weight.", "The empty d shell of Ba is projected on for the shares, and not for the counts.", "The d shell of Ba is wide enough to take in part of the neighbours' states, so its weight at the Fermi level can be too high.", "These states are calculated without spin–orbit coupling, which would split Ba 5p, In 5p and Pt 5d."], "values": {"filled_shells": {"Ba 5p": {"electrons_per_atom": 6.0, "centre_eV": -13.94, "lower_mark_eV": -14.1, "upper_mark_eV": -13.5}, "Pt 5d": {"electrons_per_atom": 9.1, "centre_eV": -3.49, "lower_mark_eV": -4.9, "upper_mark_eV": -2.0}, "Cu 3d": {"electrons_per_atom": 9.7, "centre_eV": -3.41, "lower_mark_eV": -4.0, "upper_mark_eV": -2.7}, "In 5s": {"electrons_per_atom": 1.2, "centre_eV": -5.67, "lower_mark_eV": -8.9, "upper_mark_eV": -1.7}, "In 5p": {"electrons_per_atom": 2.2, "centre_eV": -3.3, "lower_mark_eV": -7.8, "upper_mark_eV": -0.7}}, "states_at_the_fermi_level_per_eV_per_atom": 0.33, "mean_states_per_eV_per_atom_in_ranges_from_the_fermi_level": {"−1.5 to 0 eV": 0.41, "−0.3 to 0 eV": 0.29, "0 to 0.3 eV": 0.36, "0 to 1.5 eV": 0.31}, "shares_at_the_fermi_level_percent": {"In 5p": 53, "In 5s": 14, "Ba 5d": 13, "Pt 5d": 9, "Cu 3d": 3, "the rest": 7}, "states_at_the_fermi_level_per_eV_per_atom_of_its_element": {"Ba 5d": 0.35, "Pt 5d": 0.23, "Cu 3d": 0.09, "In 5s": 0.074, "In 5p": 0.28}}, "structure": {"cell": {"a": 4.478, "b": 7.902, "c": 10.885}, "sites": [["Ba", "2a", 0, 0, 0], ["Pt", "2b", 0, 0.5, 0.2345], ["Cu", "2b", 0, 0.5, 0.7567], ["In", "2b", 0, 0.5, 0.9923], ["In", "4d", 0, 0.1937, 0.347], ["In", "4d", 0, 0.195, 0.6574]], "relaxed_in": "r²SCAN", "starting_structure": "a calculated one from the Open Quantum Materials Database"}, "ground_state": {"method": "r²SCAN", "program": "our DFT code", "energy_above_hull_meV_per_atom": 29, "magnetic_order": "none"}, "notes_on_the_results": {"notes": ["Within 1.5 eV of the Fermi level the density of states, per eV and atom and averaged over about 0.1 eV, is highest (0.55) at −1.30 eV. Within 1.5 eV of the Fermi level it is lowest (0.23) at +1.20 eV."]}, "run_times": {"this_property": ["Our DFT code, r²SCAN single point with density of states, 2 runs (8 atoms, 9×9×9 k-mesh, 17×17×17 k-mesh for the density of states): 95 s each on 16 vCPUs (AMD EPYC).", "Of these, the runs added for the analysis of the shells (methods run: r²SCAN) used 25 vCPU-minutes.", "Of these, the runs added for the analysis of the Fermi level (methods run: r²SCAN) used 25 vCPU-minutes.", "A calculation may also rest on runs that weren't added for it."]}}